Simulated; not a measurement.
{"formula": "Ba5Pt2Au5", "space_group": "C2/m", "property": "electric field gradients and quadrupole couplings", "method": {"name": "r²SCAN", "program": "dft", "known_error": "These runs use's own PAW data, which differ from the ground state's."}, "notes": ["The gradients are for atoms at rest. Vzz is the tensor's principal value of largest size. A coupling is the size of eQVzz/h, for the isotope's tabulated quadrupole moment Q (Stone, IAEA, INDC(NDS)-0833, 2021). A site's number counts its element's sites in the structure's order.", "Spin–orbit coupling is left out, which can move the gradients at and beside Pt and Au. In our tests it moved some heavy elements' by next to nothing, and Bi's in Bi₂Se₃ by over half.", "We haven't compared a gradient at Pt with measurement, so the known error doesn't cover it."], "caution": "Some of these results are doubtful; see the notes after them.", "values": {"sites": {"Ba1": {"Vzz_1e21_V_per_m2": 11.1, "asymmetry": 0.5, "isotope": "137Ba", "quadrupole_coupling_size_MHz": 63.5, "highest_NQR_line_MHz": 33.1}, "Ba2": {"Vzz_1e21_V_per_m2": 10.5, "asymmetry": 0.41, "isotope": "137Ba", "quadrupole_coupling_size_MHz": 59.8, "highest_NQR_line_MHz": 30.7}, "Ba3": {"Vzz_1e21_V_per_m2": -7.06, "asymmetry": 0.76, "isotope": "137Ba", "quadrupole_coupling_size_MHz": 40.3, "highest_NQR_line_MHz": 22.0}, "Pt": {"Vzz_1e21_V_per_m2": 24.5, "asymmetry": 0.08}, "Au1": {"Vzz_1e21_V_per_m2": -34.3, "asymmetry": 0.2, "Vzz_axis": "towards a neighbouring Au", "isotope": "197Au", "quadrupole_coupling_size_MHz": 453, "highest_NQR_line_MHz": 228}, "Au2": {"Vzz_1e21_V_per_m2": 35.5, "asymmetry": 0.24, "Vzz_axis": "at 87° to its shortest bond (to Pt)", "isotope": "197Au", "quadrupole_coupling_size_MHz": 470, "highest_NQR_line_MHz": 237}, "Au3": {"Vzz_1e21_V_per_m2": -28.1, "asymmetry": 0.09, "Vzz_axis": "towards a neighbouring Pt", "isotope": "197Au", "quadrupole_coupling_size_MHz": 372, "highest_NQR_line_MHz": 186}}}, "structure": {"cell": {"a": 16.812, "b": 4.557, "c": 12.547, "beta": 131.11}, "sites": [["Ba", "2a", 0, 0, 0], ["Ba", "4i", 0.3007, 0, 0.4135], ["Ba", "4i", 0.3803, 0, 0.1819], ["Pt", "4i", 0.3869, 0, 0.739], ["Au", "2c", 0, 0, 0.5], ["Au", "4i", 0.061, 0, 0.3326], ["Au", "4i", 0.2931, 0, 0.8551]], "relaxed_in": "r²SCAN", "starting_structure": "a calculated one from the Alexandria database"}, "ground_state": {"method": "r²SCAN", "program": "dft", "energy_above_hull_meV_per_atom": 41, "magnetic_order": "none"}, "notes_on_the_results": {"notes": ["By Löwdin's projections in the DFT code, Au1's d orbitals hold 9.77 electrons, and dxy + dx²−y² − (dxz + dyz)/2 − dz² is +0.03, with z along the axis of Vzz; Au2's d orbitals hold 9.69 electrons, and dxy + dx²−y² − (dxz + dyz)/2 − dz² is 0.00, with z along the axis of Vzz; Au3's d orbitals hold 9.73 electrons, and dxy + dx²−y² − (dxz + dyz)/2 − dz² is +0.03, with z along the axis of Vzz. These counts move charge from anions to cations, so they compare only between sites with like neighbours, and to about 0.03 electron. A positive imbalance makes Vzz more positive, but uneven p orbitals, which aren't counted, often outweigh it.", "The gradient at Pt is what is left of large parts that cancel.", "The gradient at Au1, Au2 and Au3 is less sure than the known error says. Those of linear gold(I) were 11 to 38% too small, and those of square-planar gold(III) up to 1.9 mm/s off, most of all where the measured one is near zero.", "At Ba1, Ba2, Ba3 and Pt, a coarser mesh of k-points may change the gradient by up to a quarter, or by 0.04 × 10²¹ V/m² where it is small."]}, "run_times": {"this_property": ["r²SCAN single point with electric field gradients (12 atoms, 540 k-points): 49 s on 16 vCPUs (Intel Xeon).", "r²SCAN single point with electric field gradients on a coarser k-mesh as a check (12 atoms, 300 k-points): 2.0 min on 4 vCPUs (Intel Xeon).", "r²SCAN single point (12 atoms, 300 k-points): 33 s on 16 vCPUs (Intel Xeon).", "Together these used 30 vCPU-minutes."]}}